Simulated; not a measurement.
{"step": "CH3CH(CH3)NH* → CH3CH(CH3)N* + H*", "face": "CoSi₂(111)", "about": "Part of a network of reactions for the thermal atomic layer deposition of CoSi2 on itself. The slab was cut from the crystal at rev-vdW-DF2's lattice (a = 5.349 Å), and is 10.7 Å thick, with its lowest 50% of atoms held and Si outermost. In rev-vdW-DF2 it had the lowest surface energy of 18 endings of 9 low-index faces that aren't polar, each in its smallest cell, at chemical potentials midway between those of the film's equilibria with its two neighbouring solids. In rev-vdW-DF2's tests of this slab with Cl, CO and an adatom, a finer k-mesh than the energies' moved an energy of adsorption by up to 0.02 eV (1.6%), a wider cell (where the site was the same) by 0.01 eV (1.2%), and more held layers by 0.09 eV (7.5%), where the percentages are of those energies' mean size.", "method": "Plane-wave PAW DFT in our DFT code. rev-vdW-DF2 made the structures and vibrations, from starts that learned potentials proposed, and r²SCAN+rVV10, optB88-vdW and RPBE are single points on those structures. optB88-vdW is close kin to rev-vdW-DF2, so their agreement shows little, and RPBE has no dispersion, so it binds large fragments too weakly. A star marks what is adsorbed. Each fragment is alone in its cell on a clean face, where a film that grows is crowded and rough. Energies are electronic, with no zero-point energy unless they say so. The slab is Co36Si72, with its lowest 54 atoms held, in a cell of 1.12 nm² by 27.5 Å, with a dipole correction. Its k-mesh is 2×2 shifted for structures and 3×3 shifted for energies, which are extrapolated from a Gaussian smearing of 0.2 eV. Each energy had a search for lower electronic states. rev-vdW-DF2's also tested for a magnet, and the other methods have spin only where it found one. Wavenumbers are with the slab held still, so by the reduced mass the stretch of a bond to one of its atoms is too low, by up to about half where that atom is much the lighter. Reactants and products are each at their lowest found, and apart, from runs that aren't among those timed here. Atoms count as bonded within 1.22 times the sum of their covalent radii plus 0.1 Å, and hollows of different stacking aren't told apart.", "search": "The learned potential PET-MAD began 18 scans and 40 guesses with the bonds half made, and refined the lowest, which it also tried at 24 other places. Another learned potential climbed from 32 copies of the lowest tops. DFT tried 2 of the lowest paths, and a lower one may exist. Moves between sites and conformers are taken to be faster than the step. One calculator jumped between all these structures, which is the likely cause of any warning on its trajectory's energy.", "known_errors": ["Against 15 barriers of small molecules on Ru, Rh, Ir and NiAl, derived from measurements (three are those of functionals that match molecular beams, one of them RPBE), the mean absolute error was 0.41 eV (46% of the mean size) in rev-vdW-DF2, 0.50 (55%) in r²SCAN+rVV10, 0.35 (39%) in optB88-vdW and 0.16 (18%) in RPBE. On average rev-vdW-DF2 put the 7 from the gas 0.56 eV (77%) too low, the 5 splittings on the surface 0.29 eV (31%) too low and the 3 recombinations 0.28 eV (22%) too high. In rev-vdW-DF2, 29 differences between them of over 0.2 eV (0.87 on average) were 58% off, and 86% had the right sign. So rev-vdW-DF2 missed our pass mark (0.2 eV and 25%, with differences under 50% off and 85% right in sign). RPBE met it. Trends between faces are barely tested. No measured case had a halogen, a precursor or a large ligand, or was on Mo or a silicide.", "A random 162 steps were searched again on PET-MAD alone, about three times as hard and from another seed. In rev-vdW-DF2 its top was over 0.1 eV lower (about 14% of a typical barrier) in 24, and that much higher in 11. Only 10 of the lower ones were converged saddles that lead to the products, and those were at most 0.5 eV lower.", "As a test of the program alone, VASP made r²SCAN+rVV10 single points on the same structures for 1099 steps of smaller fragments without spin. Its barriers differed from our DFT code's by a mean 0.004 eV (0.6% of their mean size), and by at most 0.03."], "outcome": "The top is a saddle that was converged on DFT's forces, with a negative curvature along its mode. DFT relaxations from its two sides gave the structures before and after it. Those could stop at 0.05 eV/Å, so either may be a shelf and no true minimum.", "top_above_the_reactants_eV": {"rev-vdW-DF2": 1.49, "r²SCAN+rVV10": 1.59, "optB88-vdW": 1.5, "RPBE": 1.53, "range": "0.10 eV, 7% of their mean size (0.10 eV without RPBE)"}, "reaction_energy_eV": {"rev-vdW-DF2": 0.75, "r²SCAN+rVV10": 0.79, "optB88-vdW": 0.76, "RPBE": 0.77, "range": "0.04 eV, 5% of their mean size (0.04 eV without RPBE)", "signs": "agree"}, "rates": {"about": "By transition-state theory, at kT/h over the highest in free energy of the top and the two sides, with no tunnelling, diffusion or count of equivalent paths. Where two fragments meet, a constant is per site, and is to be multiplied by both coverages. The adsorbate's atoms vibrate harmonically on a rigid slab, with imaginary modes and those under 50 cm⁻¹ raised to that, which understates the entropy of what is loosely bound.", "°C": [200, 300, 400], "forward": {"rev-vdW-DF2_zero_point_change_to_the_top_eV": -0.21, "rev-vdW-DF2_prefactor_over_the_top_at_300_°C_per_s": "1.2e+13", "log10_rate_constant_per_s": {"rev-vdW-DF2": [-0.6, 1.9, 3.6], "r²SCAN+rVV10": [-1.7, 1.0, 2.8], "optB88-vdW": [-0.7, 1.8, 3.5], "RPBE": [-1.0, 1.5, 3.3], "range": [1.1, 0.9, 0.8], "range_without_RPBE": [1.1, 0.9, 0.8]}}, "backward": {"rev-vdW-DF2_zero_point_change_to_the_top_eV": -0.05, "rev-vdW-DF2_prefactor_over_the_top_at_300_°C_per_s": "6.5e+12", "log10_rate_constant_per_s": {"rev-vdW-DF2": [5.4, 6.8, 7.7], "r²SCAN+rVV10": [4.8, 6.2, 7.2], "optB88-vdW": [5.3, 6.7, 7.6], "RPBE": [5.1, 6.5, 7.5], "range": [0.6, 0.6, 0.5], "range_without_RPBE": [0.6, 0.6, 0.5]}}}, "in_rev-vdW-DF2": {"apart": {"CH3CH(CH3)NH*": "N to 1 Co and 1 Si", "CH3CH(CH3)N*": "N to 1 Co and 1 Si", "H*": "H to 1 Co and 1 Si"}, "along_the_path": {"before": {"eV_against_the_top_on_the_structures_mesh": -1.5, "parting_N11–H12_Å": 1.03, "bonded": "N to 1 Co and 1 Si"}, "top": {"eV_against_the_top_on_the_structures_mesh": 0.0, "parting_N11–H12_Å": 1.61, "bonded": "N to 1 Co and 1 Si; H to 1 Co and 1 Si"}, "after": {"eV_against_the_top_on_the_structures_mesh": -0.21, "parting_N11–H12_Å": 2.25, "bonded": "N to 1 Co and 1 Si; H to 1 Co and 1 Si"}}, "at_the_top": {"bonds_to_the_slab_Å": {"N11–Si(s)": [1.71], "N11–Co(s)": [2.09], "H12–Co(s)": [1.61], "H12–Si(s)": [1.78]}, "own_bonds_Å": {"C1–C5": 1.53, "C5–C7": 1.53, "C5–N11": 1.46}, "bader_charge_e": -1.18, "bader_charges_e": {"C1": 0.02, "C5": 0.36, "C7": 0.02, "N11": -1.42}, "work_function_eV": {"clean": 5.15, "with_it": 4.73}, "d_band_centre_of_the_bonded_atoms_when_clean_eV": -1.26, "largest_move_of_a_slab_atom_Å": 0.24, "wavenumbers_cm-1": "924i 61 75 85 199 216 229 265 299 408 501 587 712 846 899 925 980 1094 1111 1139 1277 1295 1339 1359 1426 1427 1435 1438 1450 2790 2927 2934 2990 3004 3011 3017", "structure_Å": "C1 0.00 0.00 3.31; H2 -0.61 0.83 3.70; H3 -0.65 -0.69 2.76; H4 0.43 -0.54 4.17; C5 1.12 0.53 2.41; H6 1.69 -0.34 2.02; C7 2.07 1.43 3.19; H8 2.89 1.81 2.56; H9 1.53 2.30 3.60; H10 2.52 0.88 4.02; N11 0.50 1.26 1.30; H12 1.32 2.60 0.95; Co(s) 1.50 1.82 -0.44; Si(s) -0.56 0.67 0.09; Si(s) 1.50 4.12 0.03"}}, "run_times": ["a search for a fragment's poses with the learned potential PET-MAD (120 atoms): 838 s on 16 vCPUs (AMD EPYC).", "a search for a step's saddles with the learned potential PET-MAD (120 atoms): 1,048 s on 16 vCPUs (AMD EPYC).", "rev-vdW-DF2 search for a saddle and its ends in our DFT code, with the learned potential PET-MAD choosing the steps (120 atoms): 824 s on 16 vCPUs (AMD EPYC).", "rev-vdW-DF2 relaxation of a slab in our DFT code (108 atoms): 32 s on 16 vCPUs (AMD EPYC).", "rev-vdW-DF2 single point on a slab in our DFT code, with a search for lower electronic states, 3 runs (108 to 120 atoms): 19 to 268 s each on 16 vCPUs (AMD EPYC).", "r²SCAN+rVV10 single point on a slab in our DFT code, with a search for lower electronic states, 2 runs (108 to 120 atoms): 115 to 158 s each on 16 vCPUs (AMD EPYC).", "optB88-vdW single point on a slab in our DFT code, with a search for lower electronic states, 2 runs (108 to 120 atoms): 45 to 50 s each on 16 vCPUs (AMD EPYC).", "RPBE single point on a slab in our DFT code, with a search for lower electronic states, 2 runs (108 to 120 atoms): 34 s each on 16 vCPUs (AMD EPYC).", "searches for saddles and their ends with a learned potential, and not DFT (120 atoms): 17 s on one shared H100.", "rev-vdW-DF2 force constants of an adsorbate by finite differences in our DFT code, 2 runs (120 atoms): 537 to 881 s each on 16 vCPUs (AMD EPYC)."]}